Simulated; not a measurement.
{"formula": "C10H8ClMnN3O2", "space_group": "P-1", "property": "orbital make-up of the electronic states", "method": {"name": "r²SCAN+rVV10, with Löwdin's projections of the states", "program": "our DFT code", "known_error": "In our tests on 61 crystals, our DFT code and VASP agreed within 0.05 eV on a centre and 1 point on a share nine times in ten, but another choice of orbitals often changes a share by 10 to 60% of itself, and typically moves a centre by 0.1 eV, or by 0.3 for an early metal's d and 0.7 for a metal's p."}, "notes": ["Our DFT code projects the states on free atoms' orbitals, made orthogonal by Löwdin's method, and our own script averages over energy, so counts and shares are approximate.", "A shell's centre is the mean energy of the middle 80% of its filled states, over all its element's atoms, and its marks are the means around their 10% and 90% points. Its count includes its share of the bonds, so a formally empty shell has one too.", "Energies are from the valence-band top, and states are counted down to −12 eV. A shell may have gaps between its marks, so its centre is a mean and needn't be a level. Weight in a distant band can pull a mark far out, and the centre too.", "The shares of the highest filled and the lowest empty state are means over any states that are degenerate with them. Those within 0.3 eV can differ, since a flatter band nearby can outweigh that state.", "The rest of the states lies in shells that aren't named, such as most elements' outer s, or in no orbital, as between the atoms. Most metals' empty p shells aren't projected on, so their neighbours' counts and shares take in part of that weight.", "The remaining notes are on the crystal's structure and ground state.", "Without a U, the gap in r²SCAN+rVV10 of a compound with moments on an open d shell can be several times too narrow.", "r²SCAN+rVV10 can choose the wrong magnetic order, or give one to a crystal that really has none."], "caution": "Some of these results are doubtful; see the notes after them.", "structure": {"cell": {"a": 7.767, "b": 8.437, "c": 9.013, "alpha": 91.5, "beta": 103.46, "gamma": 109.88}, "sites": [["Mn", "2i", 0.057, 0.1976, 0.118], ["C", "2i", 0.0596, 0.2264, 0.4605], ["C", "2i", 0.092, 0.7184, 0.6183], ["C", "2i", 0.1057, 0.2237, 0.6188], ["C", "2i", 0.22, 0.6639, 0.5637], ["C", "2i", 0.2297, 0.4774, 0.0249], ["C", "2i", 0.2566, 0.175, 0.6858], ["C", "2i", 0.2995, 0.1327, 0.4363], ["C", "2i", 0.3306, 0.6287, 0.6929], ["C", "2i", 0.3388, 0.6431, 0.9725], ["C", "2i", 0.357, 0.1303, 0.5935], ["O", "2i", 0.0826, 0.371, 0.9368], ["O", "2i", 0.297, 0.4525, 0.1599], ["N", "2i", 0.1231, 0.7163, 0.7708], ["N", "2i", 0.1541, 0.1791, 0.3701], ["N", "2i", 0.2686, 0.6623, 0.8139], ["H", "2i", 0.0276, 0.2614, 0.6892], ["H", "2i", 0.23, 0.6494, 0.447], ["H", "2i", 0.2928, 0.1694, 0.8086], ["H", "2i", 0.3369, 0.7484, 0.0446], ["H", "2i", 0.37, 0.096, 0.3583], ["H", "2i", 0.4476, 0.5836, 0.7098], ["H", "2i", 0.4767, 0.0929, 0.6423], ["H", "2i", 0.4859, 0.6533, 0.9893], ["Cl", "2i", 0.2379, 0.0241, 0.055]], "relaxed_in": "r²SCAN+rVV10", "starting_structure": "a measured one from the Crystallography Open Database"}, "values": {"filled_shells": {"Mn 3d": {"electrons_per_atom": 5.2, "centre_eV": -1.86, "lower_mark_eV": -4.1, "upper_mark_eV": -0.2}, "C 2p": {"electrons_per_atom": 2.5, "centre_eV": -5.84, "lower_mark_eV": -9.5, "upper_mark_eV": -2.2}, "O 2p": {"electrons_per_atom": 4.7, "centre_eV": -4.19, "lower_mark_eV": -7.7, "upper_mark_eV": -1.9}, "N 2p": {"electrons_per_atom": 3.2, "centre_eV": -5.51, "lower_mark_eV": -10.0, "upper_mark_eV": -1.9}, "H 1s": {"electrons_per_atom": 0.6, "centre_eV": -6.8, "lower_mark_eV": -9.8, "upper_mark_eV": -4.4}, "Cl 3p": {"electrons_per_atom": 5.7, "centre_eV": -3.09, "lower_mark_eV": -4.3, "upper_mark_eV": -1.6}}, "shares_within_0.3_eV_of_the_valence_band_top_percent": {"Mn 3d": 58, "Cl 3p": 14, "N 2p": 13, "O 2p": 5, "C 2p": 3, "H 1s": 1, "the rest": 7}, "shares_within_0.3_eV_of_the_conduction_band_bottom_percent": {"C 2p": 56, "N 2p": 32, "Mn 3d": 6, "H 1s": 1, "the rest": 5}, "shares_of_the_highest_filled_state_percent": {"Mn 3d": 57, "N 2p": 13, "Cl 3p": 12, "O 2p": 7, "C 2p": 3, "H 1s": 1, "the rest": 7}, "shares_of_the_lowest_empty_state_percent": {"C 2p": 55, "N 2p": 33, "Mn 3d": 5, "the rest": 5}}, "ground_state": {"method": "r²SCAN+rVV10", "program": "our DFT code", "energy_above_hull_meV_per_atom": 226, "magnetic_order": "antiferromagnetic"}, "notes_on_the_results": {"notes": ["What a shell has below the lowest energy that is counted, as in the 2s bands of N, O and F, is left out, so its count can be short. That limit may run through a band here, so the marks and centres of N 2p may depend on it.", "The remaining notes are on the crystal's structure and ground state.", "Its volume ends 6% smaller than in the measured structure from which it began. The calculation leaves out thermal and zero-point expansion."]}, "run_times": {"this_property": ["Our DFT code, r²SCAN+rVV10 single point with density of states (50 atoms, 48 k-points, 392-point k-mesh for the density of states, spin-polarised): 15 min on 16 vCPUs (AMD EPYC)."]}}